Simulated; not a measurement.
{"material": "amorphous Si₄₈H₂₈C₁₈N₆ at 1.951 g/cm³", "nominal_atomic_percent": {"C": 18.0, "H": 28.0, "N": 6.0, "Si": 48.0}, "how_its_cells_were_made": "Learned potentials (NEPs) cooled 6 melts of about 123 atoms (starting temperature 2900 to 3200 K) at 6.4 to 7.1 K/ps, at the stated density. Of several coolings of each, the amorphous one of lowest energy was annealed by the learned potential PET-MAD. The amorphous ones were 3 from NEP89 and 2 from the NEP fitted to PBEsol. VASP, in r²SCAN+rVV10 without spin, then relaxed each glass's atoms at 0 K. Springs hindered gas molecules from forming while it was hot. The density is an input. So fast a quench leaves far more dangling bonds than a real film has, and the composition may really crystallise or unmix.", "caution": "Some of these results are doubtful; see the notes after them.", "remarks": ["Some of these results are doubtful; see the notes after them."], "cell": "Number 4 of 5. One cell's values scatter about the glass's.", "atoms_in_the_cell": {"C": 22, "H": 35, "N": 7, "Si": 59}, "structure": {"method": "A learned potential's quench, last relaxed in r²SCAN+rVV10 by our DFT code.", "cubic_cell_side_angstrom": 12.048, "positions_angstrom": {"C": [[10.39, 1.42, 7.31], [8.54, 0.46, 8.83], [9.6, 1.42, 8.49], [5.96, 2.7, 6.88], [4.69, 2.97, 6.05], [8.1, 5.86, 8.72], [10.49, 9.31, 5.78], [3.07, 5.89, 8.6], [11.35, 8.35, 9.56], [3.94, 4.79, 9.32], [7.93, 8.05, 6.1], [10.28, 2.15, 11.3], [0.16, 9.51, 10.02], [3.34, 5.25, 5.5], [6.47, 9.19, 9.54], [9.36, 6.64, 4.03], [6.62, 5.25, 5.3], [9.48, 10.45, 5.32], [5.7, 1.87, 8.18], [8.13, 6.09, 10.13], [4.94, 7.6, 6.46], [6.88, 5.79, 8.02]], "H": [[5.28, 0.9, 7.87], [5.02, 8.46, 7.12], [3.21, 1.24, 11.7], [11.3, 2.02, 7.36], [3.28, 3.95, 9.59], [8.31, 11.76, 8.06], [11.84, 10.46, 9.61], [11.42, 8.2, 8.48], [7.2, 9.03, 8.75], [6.83, 0.25, 5.99], [10.29, 8.5, 9.8], [7.24, 11.88, 10.98], [7.4, 6.81, 10.5], [9.45, 1.68, 11.84], [10.49, 9.36, 6.89], [6.0, 5.97, 8.62], [6.98, 9.34, 10.5], [10.56, 0.47, 6.8], [0.37, 2.77, 9.91], [3.62, 8.07, 10.53], [0.17, 9.61, 11.1], [5.87, 10.08, 9.32], [9.35, 11.13, 6.17], [4.64, 4.36, 8.6], [5.8, 8.33, 9.62], [9.11, 6.24, 10.56], [4.89, 2.34, 8.74], [1.25, 11.53, 7.95], [5.42, 7.39, 3.73], [11.02, 1.37, 11.1], [10.74, 2.87, 11.98], [1.2, 9.4, 9.69], [11.66, 7.41, 10.03], [2.79, 6.72, 9.26], [8.85, 11.94, 9.74]], "N": [[6.46, 0.47, 10.77], [8.76, 3.97, 6.87], [7.86, 9.22, 3.29], [7.85, 3.01, 9.86], [10.46, 4.22, 9.04], [10.45, 6.32, 6.86], [4.16, 1.56, 11.9]], "Si": [[4.94, 4.48, 4.86], [7.07, 1.68, 5.63], [1.48, 11.55, 6.47], [11.22, 11.55, 1.91], [5.55, 10.33, 4.97], [1.77, 3.48, 0.84], [3.43, 6.63, 6.86], [4.73, 6.4, 0.73], [2.85, 3.62, 6.47], [1.72, 1.72, 5.57], [0.09, 5.94, 6.38], [4.42, 11.88, 3.49], [9.59, 2.82, 9.7], [8.43, 4.53, 0.83], [3.97, 1.5, 5.06], [6.3, 0.11, 2.07], [1.46, 7.88, 6.31], [9.55, 10.53, 0.36], [9.62, 7.51, 5.73], [8.15, 10.68, 2.31], [2.37, 8.14, 4.11], [0.27, 9.76, 5.43], [8.48, 7.72, 2.74], [3.84, 11.45, 6.02], [0.42, 5.15, 11.78], [7.04, 4.28, 6.84], [11.97, 8.03, 2.08], [9.62, 5.15, 7.82], [2.49, 11.42, 2.13], [3.36, 10.68, 0.02], [10.15, 1.95, 4.04], [7.81, 9.51, 5.06], [9.21, 2.45, 6.11], [5.28, 3.87, 2.54], [8.65, 3.3, 2.85], [0.91, 9.89, 3.13], [2.82, 5.39, 1.86], [10.92, 6.15, 3.06], [6.77, 5.82, 1.9], [3.45, 8.33, 12.0], [2.31, 5.83, 4.03], [0.26, 4.79, 4.29], [1.56, 7.03, 0.68], [7.03, 1.48, 9.46], [7.97, 5.32, 3.99], [9.96, 8.2, 0.91], [10.4, 5.81, 0.77], [4.63, 8.25, 4.68], [0.98, 1.31, 1.9], [9.73, 11.67, 3.78], [7.32, 4.36, 10.82], [6.72, 2.11, 3.27], [0.34, 2.45, 3.88], [0.07, 4.21, 9.65], [4.98, 4.85, 10.99], [4.08, 3.2, 0.39], [5.22, 0.19, 11.97], [6.64, 6.85, 6.36], [1.54, 4.88, 8.0]]}}, "density": {"method": "It's an input.", "g_per_cm3": 1.95}, "pressure": {"method": "The static pressure at that density, in r²SCAN+rVV10 by our DFT code.", "known_error": "It was within 1.5 GPa of VASP's in 19 films. It depends on the quench, and isn't a prediction of a deposited film's stress.", "gpa": -1.5}, "thermal_conductivity": {"method": "Calculated by the harmonic theory of Allen and Feldman, in r²SCAN+rVV10 without spin, by our plane-wave PAW DFT code. That relaxed the cell's atoms again at its volume, to 0.003 eV/Å, and found its force constants by perturbation theory, at 500 eV and the k-point (¼, ¼, ¼). They were interpolated to 4×4×4 wavevectors. The long-ranged forces of the Born charges are left out in this cell, where the filled and empty levels at that k-point, which may be a defect's, lie within 0.5 eV, and the levels there are smeared by 0.05 eV. A mode's diffusivity sums its couplings to the others by the heat flux, and we gave that sum's delta function a Gaussian's standard deviation of 1.2 meV, which is four spacings of the lower half of the modes. The modes have Bose–Einstein statistics, and the structure is frozen at every temperature. Anharmonicity, the long free paths of sound waves, any electrons' heat and a film's interfaces are left out.", "known_error": "It failed its check, and can read far too low. For 17 films of silicon nitride, silicon and carbon at room temperature, it gave a median 0.7 of the measured value, and 0.4 to 1.0 for eight in ten. It told them apart no better than one constant does. Hydrogenated silicon came out at a third of the measured value, and a bulk diamond-like carbon at under a tenth. Three carbon films read 0.8 to 1.5 at room temperature, and 0.4 to 0.9 at 100 K.", "at_300_k_w_per_m_k": 0.539, "along_x_y_and_z_at_300_k_w_per_m_k": [0.636, 0.546, 0.436], "by_temperature_w_per_m_k": {"100 K": 0.307, "150 K": 0.412, "200 K": 0.475, "250 K": 0.514, "300 K": 0.539, "400 K": 0.568, "500 K": 0.583, "600 K": 0.592}}, "notes_on_the_results": {"caution": ["Some or all of this glass's cells have partly unmixed, into domains about as wide as a cell. So the values can depend on the cell's size, and needn't be a uniform glass's."], "remarks": ["1 of the 6 melts ended with crystallites or stacked layers, and is left out.", "The cells together hold free molecules, which a real film might lose: 2 C2H6, 3 CH4."]}, "run_times": ["r²SCAN+rVV10 relaxation, perturbation theory and Allen–Feldman sums in our DFT code (123 atoms): 1,488 s on 16 vCPUs (AMD EPYC)."]}